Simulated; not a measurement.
{"material": "ZnS with Ca on 41.7% of the cation sites, stress-free", "series": ["ZnS with 20 X on cation sites, in a cell of 48 formula units, stress-free: the element X changes", "ZnS with n Ca on cation sites, in a cell of 48 formula units, stress-free: the number n changes"], "method": "Plane-wave PAW DFT in our DFT code, with static nuclei, in a neutral periodic cell of 48 formula units, Zn28Ca20S48. Structures were searched with the learned potential PET-MAD, which also proposed the steps, and relaxed on r²SCAN+rVV10's forces at the k-point (¼, ¼, ¼). Values in r²SCAN, PBEsol and LDA are each relaxed again in that functional, on its own lattice, and HSE06's are single points on the r²SCAN+rVV10 structures. Energies, gaps and charges are taken on four k-points that include Γ, after a search for lower electronic states, which also tries spin in the main method, and in the others if the gap is narrow. A gap is between the last filled and the first empty level there, a defect's included. The smooth cutoff is centred at 570 eV, or 510 eV in HSE06. The cell's size and c/a are free, and it keeps its hexagonal or cubic shape. The cations are in one fixed quasi-random arrangement. Coordinations are Hoppe's effective ones, with their weighted bond lengths. The layered structure is the wurtzite's own cell, relaxed with each column's mean buckling held at zero, so it needn't be a minimum. Rock salt and zinc blende have a quasi-random arrangement of their own. Two cells' levels are lined up by the mean electrostatic potential at their S atoms. There is no vibrational, surface or interface energy.", "known_errors": ["The checks against measurements give mean differences, for r²SCAN+rVV10 unless another method is named. Our marks were set beforehand. A value's is in brackets, and changes between compositions or stresses have to be within 50% of their size, with 80% going the right way.", "The lattice constant a, against AlScN and GaScN films: 0.8% off on 13 values (mark 1%); the changes are 31% off; 9 of 9 go the right way. This met our marks.", "The ratio c/a, against AlScN, AlBN, GaScN and ZnMgO films: 0.9% off on 20 values (mark 1.5%); the changes are 33% off; 12 of 12 go the right way. This met our marks.", "The HSE06 gap, against AlScN, AlBN, AlYN and ZnMgO films: 12% off on 13 values (mark 10%); the changes are 39% off; 7 of 8 go the right way. This missed our marks.", "The dopant's share past which rock salt is lower than wurtzite, against where it first appears in films: 33% off on 4 values (mark 25%). This missed our marks. It's 49% against 35 to 40% in AlScN, 37% against 58% in ZnMgO, and 19% against 30% in AlCrN.", "Other dopants weren't checked, nor the effects of vacancies or strain.", "VASP's r²SCAN+rVV10 differs by 1% on 7 energies (of 339 meV per formula unit on average).", "In undoped crystals, on 33 energies (of 350 meV per formula unit on average), the differences from the RPA are 3% for r²SCAN+rVV10, 5% for r²SCAN, 9% for PBEsol, 6% for LDA and 4% for HSE06.", "A doped cell's stress-free phases are searched twice, the second time harder. So a lower form may remain.", "Another quasi-random arrangement of the dopants changed 36 energies between phases by 5% on average, and 27 meV per formula unit at most."], "doubts": ["Some of these results are doubtful; see the notes after them."], "energy_over_the_wurtzite_phase_meV_per_formula_unit": {"rock salt": {"r²SCAN+rVV10": 40.1, "LDA": 36.8, "HSE06": 105.9, "methods_agree_on_the_sign": "yes among these, but there is no value in r²SCAN and PBEsol"}}, "lowest_of_these": {"r²SCAN+rVV10": "wurtzite", "r²SCAN": "wurtzite", "PBEsol": "wurtzite", "LDA": "wurtzite", "HSE06": "wurtzite"}, "changes": {"from": "ZnS, stress-free", "the wurtzite phase's gap, in eV": {"r²SCAN+rVV10": -0.1, "r²SCAN": -0.06, "PBEsol": 0.0, "LDA": -0.08, "HSE06": -0.16, "methods_agree_on_the_sign": "too close to tell"}, "the wurtzite phase's last filled and first empty levels, in eV": {"HSE06": [-0.64, -0.8]}}, "phases": {"wurtzite": {"search": "PET-MAD relaxed 51 starts, of which 10 kept this phase, and r²SCAN+rVV10 refined 3.", "r²SCAN+rVV10": {"a_A": 4.163, "c_A": 6.121, "c_over_a": 1.471, "mean_u": 0.4072, "least_and_most_buckling_of_a_column_A": [0.21, 0.81], "volume_per_cation_site_A3": 45.93, "by_element": {"Zn": {"coordination": 3.8, "bond_A": 2.351, "bader_charge_e": 0.96}, "Ca": {"coordination": 4.5, "bond_A": 2.722, "bader_charge_e": 1.51}, "S": {"coordination": 3.5, "bond_A": 2.438, "bader_charge_e": -1.19}}}, "r²SCAN": {"a_A": 4.186, "c_A": 6.155}, "PBEsol": {"a_A": 4.145, "c_A": 6.101}, "LDA": {"a_A": 4.086, "c_A": 6.017}, "gap_eV": {"r²SCAN+rVV10": 2.68, "r²SCAN": 2.72, "PBEsol": 2.16, "LDA": 2.11, "HSE06": 3.34}}, "layered hexagonal (held flat)": {"not_found": "In r²SCAN+rVV10 it distorted past our own limit of 0.40 Å rms. It ended 0.46 Å rms from that lattice's sites. That end lies at +89.5 meV per formula unit from the wurtzite phase."}, "rock salt": {"search": "PET-MAD relaxed 27 starts, of which 0 kept this phase, and r²SCAN+rVV10 refined 2.", "r²SCAN+rVV10": {"a_A": 5.414, "volume_per_cation_site_A3": 39.68, "by_element": {"Zn": {"coordination": 4.4, "bond_A": 2.451, "bader_charge_e": 1.0}, "Ca": {"coordination": 5.8, "bond_A": 2.785, "bader_charge_e": 1.5}, "S": {"coordination": 4.4, "bond_A": 2.551, "bader_charge_e": -1.21}}}, "LDA": {"a_A": 5.307}, "gap_eV": {"r²SCAN+rVV10": 2.54, "LDA": 2.05, "HSE06": 3.16}, "last_filled_and_first_empty_levels'_shifts_from_the_wurtzite_phase_eV": {"HSE06": [0.14, -0.04]}}, "zinc blende": {"search": "PET-MAD relaxed 27 starts, of which 0 kept this phase, and r²SCAN+rVV10 refined 2.", "not_found": "In r²SCAN+rVV10 it distorted past our own limit of 0.40 Å rms. It ended 0.56 Å rms from that lattice's sites. That end lies at +18.1 meV per formula unit from the wurtzite phase."}}, "r²SCAN+rVV10_structure_of_the_wurtzite_phase": {"cell_A": [[12.488, 0.0, 0.0], [0.0, 14.42, 0.0], [0.0, 0.0, 12.243]], "fractional_positions": {"Zn": "0.0117 0.0222 0.9955; 0.1803 0.2275 0.0020; 0.9852 0.0059 0.5154; 0.0992 0.2689 0.5226; 0.9932 0.1689 0.7609; 0.1551 0.4077 0.7649; 0.9922 0.6743 0.2746; 0.1674 0.9339 0.2731; 0.9834 0.4926 0.5235; 0.9944 0.6803 0.7458; 0.1597 0.9212 0.7538; 0.3588 0.1698 0.2768; 0.5060 0.3968 0.2703; 0.5323 0.2393 0.5164; 0.4868 0.7430 0.0191; 0.5326 0.9246 0.2692; 0.4752 0.8846 0.7605; 0.8522 0.2623 0.0097; 0.6962 0.0043 0.5220; 0.8229 0.2484 0.5219; 0.6975 0.1627 0.7687; 0.8338 0.4188 0.7593; 0.6565 0.4874 0.0084; 0.8402 0.9071 0.2607; 0.6863 0.5021 0.5091; 0.8294 0.7418 0.5133; 0.6609 0.6654 0.7656; 0.8537 0.9235 0.7543", "Ca": "0.0182 0.1498 0.2567; 0.1491 0.3948 0.2120; 0.9986 0.5009 0.9642; 0.0560 0.8166 0.0619; 0.1500 0.7667 0.4744; 0.3443 0.9987 0.0183; 0.5079 0.2511 0.9680; 0.3561 0.0063 0.4705; 0.3318 0.1597 0.7034; 0.5123 0.4180 0.7036; 0.3394 0.4942 0.9998; 0.3224 0.6631 0.2282; 0.3186 0.4739 0.4705; 0.5150 0.7421 0.4700; 0.3121 0.6698 0.7525; 0.6852 0.9893 0.9624; 0.6913 0.1671 0.2260; 0.8458 0.4441 0.2629; 0.8267 0.7414 0.9491; 0.6759 0.6670 0.2081", "S": "0.0046 0.9781 0.1855; 0.2021 0.2150 0.1913; 0.9739 0.1642 0.4669; 0.1160 0.4049 0.4356; 0.0040 0.0108 0.7027; 0.1402 0.2558 0.7004; 0.0053 0.1757 0.9527; 0.1659 0.3866 0.9623; 0.0142 0.5379 0.1812; 0.1513 0.7716 0.2494; 0.9774 0.6496 0.4619; 0.1499 0.9585 0.4544; 0.9982 0.5007 0.7172; 0.1376 0.7701 0.6918; 0.0210 0.6758 0.9290; 0.1610 0.9410 0.9408; 0.3538 0.0009 0.2413; 0.4994 0.2483 0.1973; 0.3562 0.1962 0.4687; 0.5323 0.4045 0.4678; 0.3348 0.9677 0.6914; 0.5358 0.2297 0.7119; 0.3263 0.1634 0.9224; 0.5152 0.4273 0.9203; 0.3449 0.4739 0.2298; 0.4994 0.7708 0.2153; 0.3254 0.6595 0.4589; 0.5482 0.9256 0.4573; 0.3054 0.4836 0.7036; 0.5131 0.7392 0.6960; 0.3230 0.6789 0.9869; 0.5058 0.8903 0.9437; 0.6880 0.9804 0.1891; 0.8716 0.2706 0.1960; 0.6830 0.1595 0.4548; 0.8312 0.4063 0.4756; 0.6932 0.0034 0.7171; 0.8393 0.2556 0.7121; 0.7032 0.1721 0.9658; 0.8132 0.4123 0.9488; 0.6461 0.4824 0.1961; 0.8626 0.7603 0.1808; 0.6978 0.6492 0.4312; 0.8434 0.9085 0.4551; 0.6968 0.5185 0.6983; 0.8250 0.7559 0.7098; 0.6413 0.6518 0.9643; 0.8785 0.9182 0.9425"}}, "notes_on_the_results": {"doubts": ["In r²SCAN, the rock salt phase distorted past our own limit of 0.40 Å rms. It ended 0.61 Å rms from that lattice's sites.", "In PBEsol, the rock salt phase distorted past our own limit of 0.40 Å rms. It ended 0.42 Å rms from that lattice's sites."]}, "run_times": ["one phase's search with PET-MAD, and its r²SCAN+rVV10 relaxations in our DFT code, 6 runs (96 atoms): 232 to 748 s each on 8 vCPUs (AMD EPYC, AMD EPYC 9755, Intel Xeon).", "one route's r²SCAN+rVV10 relaxations and elastic bands in our DFT code, with starts and steps from PET-MAD (96 atoms): 1,296 s on 8 vCPUs (AMD EPYC 9755).", "r²SCAN+rVV10 single points in our DFT code, with a search for lower electronic states and Bader charges (96 atoms): 799 s on 8 vCPUs (AMD EPYC 9755).", "the phases, bands and saddle relaxed again in r²SCAN, in our DFT code, with steps from PET-MAD (96 atoms): 586 s on 8 vCPUs (AMD EPYC 9755).", "r²SCAN single points in our DFT code, with a search for lower electronic states (96 atoms): 49 s on 8 vCPUs (AMD EPYC 9755).", "the phases, bands and saddle relaxed again in PBEsol, in our DFT code, with steps from PET-MAD (96 atoms): 136 s on 8 vCPUs (AMD EPYC 9755).", "PBEsol single points in our DFT code, with a search for lower electronic states (96 atoms): 44 s on 8 vCPUs (AMD EPYC 9755).", "the phases, bands and saddle relaxed again in LDA, in our DFT code, with steps from PET-MAD (96 atoms): 287 s on 8 vCPUs (AMD EPYC 9755).", "LDA single points in our DFT code, with a search for lower electronic states (96 atoms): 71 s on 8 vCPUs (AMD EPYC 9755).", "HSE06 single points in our DFT code, with a search for lower electronic states (96 atoms): 23 s on one H100."]}